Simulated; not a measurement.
{"material": "amorphous SiO₂/largely crystalline HfO₂ with an oxide layer of Pm, at 10.9×10¹⁴ cations/cm²", "family": "thinner and thicker dipole layers between amorphous silica and largely crystalline hafnia", "design": {"dopant": "Pm", "codopant": null, "share": 50, "cations": 12}, "added_cations_1e14_per_cm2": {"Pm": 10.88}, "method": "Learned potentials made this structure. NEP89 quenched the two films, and PET-MAD relaxed them, and then, with every mass set to 25 u, melted the middle of the stack at 5000 K, held it at 3200 K for 4.5 ps, cooled it to 1400 K in 9 ps and then to 100 K, and relaxed it. r²SCAN in our DFT code at 500 eV (PAW, Γ point, dipole correction) then relaxed it for up to 12 steps, towards 0.12 eV/Å. Atoms tagged 0 stayed where the potentials put them, and those tagged 2 moved as one body. The undoped stacks' and crystalline oxides' values were calculated beforehand in our DFT code, with the same PAW files. A threshold shift is the vacuum step of a blank, which is the same stack with a layer of HfO₂, less this stack's. The learned potential is poor for open 4f shells, so it melted La in place of Pm, and only the DFT relaxation tells the two apart. There Pm is trivalent, with its 4f electrons held in the core, so their levels are left out of the gap. The blank's layer has as many cations as this one. What HSE06 adds to the blank is taken from a blank with eight. No cell was tested for whether bonds still join the silica to the hafnia.", "check_against_measurements": "At this dose the method failed its check. With La, Al and Y, mean shifts from the blank were 0.37 V off, where predicting no shift gives 0.29, though the three came out in the measured order. From the stack with no layer, which wasn't the check's zero, they were 0.20 V off. The measured values were interpolated or scaled from other doses, and the other elements and quantities are unchecked at this one. No measured shift was compared for Pm.", "limits": "There is no silicon channel, gate metal or fixed charge, and the layer was put at the interface by hand. The potentials have no explicit long-range electrostatics. PET-MAD's energies favour large dipoles more than r²SCAN's do, so it probably exaggerates differences between layers. The slab's free faces can set its gap. The melt's height is fixed by an assumed volume for each oxide, which the added thickness mostly repeats.", "note": "This is one small glass. Its step scatters from glass to glass by 0.6 to 1.2 V, depending on the layer, so only the mean of many is a prediction. A state's shares are as our DFT code divides it among the atoms, and another division would give other shares.", "caution": "Some of these results are doubtful; see the notes after them.", "zero_of_the_shifts": "The blank only adds HfO₂ to HfO₂, which should shift nothing, yet its vacuum step lies 0.41 ± 0.05 V from that of the stack with no layer, for an unknown cause. So the zero of these shifts is unsure by about that much, and those from the blank were mostly more negative than the measured ones.", "threshold_shift_of_all_cells_V": {"mean": -0.833, "standard_error": 0.078, "cells": 128, "mean_from_the_stack_with_no_layer": -0.423}, "r2SCAN": {"vacuum_step_hafnia_less_silica_eV": -0.388, "slab_gap_eV": 4.053, "highest_filled_state_shares": {"Si": 0.0, "O": 0.94, "Hf": 0.02, "Pm": 0.03}, "lowest_empty_state_shares": {"Si": 0.09, "O": 0.65, "Hf": 0.01, "Pm": 0.25}, "threshold_shift_V": -1.548, "largest_force_left_eV_per_angstrom": 0.803, "dopants": {"Pm": {"effective_coordination_number": 5.22, "oxygen_bond_angstrom": 2.355, "share_of_its_oxygens_on_Si": 0.6, "share_of_its_oxygens_on_Hf": 0.35}}, "Si_O_Si_bridges": 36, "oxygens_on_one_Si": 23, "O_O_bonds": 0}, "structure_from_the_learned_potentials": {"cell_angstrom": [10.5, 10.5, 31.0], "elements": "Si O Si Si Si O O Si O O Si O O O O O Si O Si O O O O Si O Si Si O O O O Si O O O Si Si Si O O O Si Si Si Si O Si O O O O O O Si O O Si O O O O O O O O O Si O O Si O O Hf Hf O O O O Hf O Hf O O O O O O O Hf O O O O Hf Hf O O O Hf Hf O O Hf Hf O O O Hf O O O O O O O Hf Hf O Hf O O O O O O O O Hf O Hf O Hf Hf O O Hf O Hf O Hf O Hf Hf O O Pm Pm Pm O O O O O Pm O Pm Pm O Pm Pm O O Pm O Pm O O O O O Pm O O Pm", "tags": "000101000001100001110101011000110100001110110110101011000011010011101011212221211122111211212222122122212211221122212211112211121211211221221111111111111111111111111111111111", "positions_angstrom": [[4.517, 4.554, 6.195], [3.075, 4.313, 6.888], [4.161, 9.939, 6.212], [7.341, 8.814, 12.351], [8.043, 7.101, 6.278], [8.142, 3.866, 14.298], [4.951, 3.144, 5.539], [3.866, 0.668, 8.693], [1.1, 3.578, 8.555], [8.564, 9.489, 8.644], [5.426, 1.963, 6.556], [9.154, 0.762, 10.705], [8.783, 8.747, 11.38], [9.339, 2.092, 8.283], [1.422, 2.11, 6.448], [8.844, 5.83, 5.681], [1.598, 0.598, 7.029], [3.951, 5.974, 11.576], [4.173, 5.492, 13.118], [6.396, 9.54, 11.228], [9.036, 8.365, 6.34], [0.852, 7.475, 12.297], [6.899, 2.22, 7.121], [7.613, 1.976, 17.534], [2.257, 0.732, 8.507], [4.065, 6.719, 10.146], [9.263, 9.794, 10.091], [7.51, 6.721, 7.776], [4.508, 1.939, 7.91], [8.569, 0.456, 6.387], [4.181, 9.7, 12.576], [3.742, 10.179, 14.084], [5.689, 4.797, 7.302], [0.172, 4.065, 18.401], [2.621, 10.382, 5.993], [6.006, 6.187, 8.074], [9.541, 4.578, 6.397], [8.461, 1.982, 6.902], [4.229, 8.313, 10.335], [5.572, 6.138, 9.632], [2.326, 9.506, 14.446], [9.264, 9.726, 7.176], [10.302, 7.796, 11.141], [4.079, 5.005, 16.71], [1.624, 3.633, 7.002], [2.708, 4.746, 13.302], [9.026, 2.198, 11.464], [5.227, 0.574, 5.741], [2.693, 6.247, 9.493], [0.638, 4.596, 6.138], [9.92, 4.872, 12.756], [5.017, 7.252, 7.354], [6.59, 8.989, 17.7], [4.765, 9.63, 11.094], [9.304, 4.631, 8.03], [4.519, 5.859, 5.204], [5.155, 7.275, 5.727], [0.322, 10.137, 7.221], [6.992, 7.252, 12.624], [4.335, 0.448, 10.223], [6.736, 7.377, 5.343], [3.516, 8.852, 18.294], [4.384, 8.617, 5.306], [4.37, 9.854, 7.852], [7.357, 0.915, 18.711], [0.183, 3.642, 15.011], [9.67, 3.636, 13.777], [8.979, 3.137, 5.88], [9.835, 6.414, 10.51], [10.008, 3.449, 8.916], [9.861, 3.346, 10.506], [9.852, 2.239, 12.867], [3.734, 2.966, 24.276], [1.941, 6.58, 21.702], [8.977, 1.556, 23.79], [3.736, 1.594, 25.75], [1.986, 4.084, 23.973], [5.112, 0.148, 19.793], [0.235, 2.97, 24.271], [7.224, 2.702, 22.062], [5.353, 1.373, 21.614], [1.924, 5.3, 20.048], [5.482, 1.556, 23.79], [3.731, 6.854, 25.721], [2.003, 2.776, 20.09], [0.166, 5.589, 21.833], [0.275, 0.283, 21.833], [1.989, 9.341, 23.962], [5.438, 6.779, 21.732], [3.708, 0.219, 21.931], [7.234, 4.415, 25.794], [3.752, 5.487, 21.71], [3.73, 4.412, 25.796], [0.237, 8.224, 24.242], [5.482, 5.562, 25.36], [8.982, 4.081, 23.979], [0.277, 9.808, 18.266], [3.74, 9.65, 25.78], [8.987, 0.3, 25.368], [0.424, 9.335, 20.284], [5.482, 4.082, 23.984], [0.236, 4.414, 25.788], [7.237, 8.221, 24.246], [3.674, 4.033, 20.308], [0.233, 6.854, 25.714], [5.48, 6.809, 23.768], [3.697, 2.788, 22.098], [9.071, 6.932, 21.235], [5.491, 9.339, 23.965], [1.986, 6.814, 23.764], [0.172, 8.08, 22.046], [2.091, 7.993, 20.28], [7.231, 1.596, 25.751], [0.238, 9.652, 25.78], [0.236, 1.595, 25.741], [8.906, 1.109, 21.678], [3.738, 8.222, 24.243], [7.231, 6.854, 25.722], [7.296, 3.623, 20.218], [3.747, 7.996, 22.147], [8.729, 5.075, 20.369], [8.976, 9.986, 20.307], [8.978, 6.811, 23.764], [7.241, 9.651, 25.785], [6.081, 5.29, 20.507], [7.381, 3.55, 18.133], [2.038, 0.131, 20.026], [1.986, 5.562, 25.352], [7.898, 7.728, 19.595], [7.231, 2.968, 24.277], [0.358, 2.823, 22.145], [6.992, 9.626, 19.733], [8.984, 5.562, 25.354], [4.6, 3.777, 15.778], [7.288, 7.607, 22.13], [5.489, 0.3, 25.369], [1.99, 1.558, 23.788], [0.156, 4.079, 20.476], [8.986, 9.339, 23.962], [1.989, 0.3, 25.366], [7.01, 0.177, 21.618], [1.99, 1.43, 21.684], [3.684, 9.284, 20.372], [4.107, 4.812, 18.361], [5.349, 2.785, 20.111], [0.738, 1.584, 18.168], [6.187, 7.764, 15.077], [9.281, 4.62, 16.778], [7.474, 9.515, 13.752], [9.127, 2.052, 16.963], [2.598, 1.6, 16.913], [6.511, 1.683, 16.364], [0.22, 9.058, 10.147], [7.67, 5.181, 11.909], [5.397, 8.088, 20.195], [2.439, 2.928, 15.092], [1.416, 5.236, 11.2], [4.817, 9.623, 15.19], [9.16, 8.395, 17.517], [4.608, 0.152, 17.371], [0.378, 7.151, 16.404], [5.541, 4.615, 13.136], [1.829, 7.283, 14.57], [4.166, 6.828, 14.015], [6.104, 2.539, 14.315], [3.915, 1.316, 14.104], [7.564, 2.78, 11.667], [10.297, 7.42, 19.479], [2.535, 5.295, 16.274], [4.932, 6.369, 16.516], [1.905, 6.867, 18.19], [9.153, 2.478, 20.21], [7.858, 6.558, 16.641], [6.241, 6.575, 18.426]]}, "structure_after_r2SCAN": {"cell_angstrom": [10.5, 10.5, 31.0], "elements": "Si O Si Si Si O O Si O O Si O O O O O Si O Si O O O O Si O Si Si O O O O Si O O O Si Si Si O O O Si Si Si Si O Si O O O O O O Si O O Si O O O O O O O O O Si O O Si O O Hf Hf O O O O Hf O Hf O O O O O O O Hf O O O O Hf Hf O O O Hf Hf O O Hf Hf O O O Hf O O O O O O O Hf Hf O Hf O O O O O O O O Hf O Hf O Hf Hf O O Hf O Hf O Hf O Hf Hf O O Pm Pm Pm O O O O O Pm O Pm Pm O Pm Pm O O Pm O Pm O O O O O Pm O O Pm", "tags": "000101000001100001110101011000110100001110110110101011000011010011101011212221211122111211212222122122212211221122212211112211121211211221221111111111111111111111111111111111", "positions_angstrom": [[4.517, 4.554, 6.195], [3.075, 4.313, 6.888], [4.161, 9.939, 6.212], [7.27, 8.713, 12.36], [8.043, 7.101, 6.278], [7.848, 3.619, 14.376], [4.951, 3.144, 5.539], [3.866, 0.668, 8.693], [1.1, 3.578, 8.555], [8.564, 9.489, 8.644], [5.426, 1.963, 6.556], [9.014, 0.809, 10.692], [8.714, 8.724, 11.364], [9.339, 2.092, 8.283], [1.422, 2.11, 6.448], [8.844, 5.83, 5.681], [1.598, 0.598, 7.029], [4.498, 5.896, 11.818], [3.991, 5.618, 13.39], [6.33, 9.503, 11.279], [9.036, 8.365, 6.34], [0.686, 7.451, 12.39], [6.899, 2.22, 7.121], [7.677, 1.634, 17.644], [2.257, 0.732, 8.507], [4.133, 6.641, 10.403], [9.194, 9.836, 10.124], [7.51, 6.721, 7.776], [4.508, 1.939, 7.91], [8.569, 0.456, 6.387], [4.126, 9.934, 12.63], [3.508, 10.479, 14.047], [5.689, 4.797, 7.302], [0.197, 3.934, 18.391], [2.621, 10.382, 5.993], [6.006, 6.187, 8.074], [9.541, 4.578, 6.397], [8.461, 1.982, 6.902], [4.129, 8.276, 10.533], [5.551, 6.172, 9.611], [2.127, 9.728, 14.316], [9.264, 9.726, 7.176], [10.291, 7.838, 11.123], [4.135, 5.023, 16.81], [1.624, 3.633, 7.002], [2.44, 5.012, 13.376], [8.924, 2.296, 11.376], [5.227, 0.574, 5.741], [2.71, 6.072, 9.941], [0.638, 4.596, 6.138], [9.439, 4.86, 12.781], [5.017, 7.252, 7.354], [6.514, 8.642, 17.205], [4.706, 9.65, 11.166], [9.304, 4.631, 8.03], [4.519, 5.859, 5.204], [5.155, 7.275, 5.727], [0.322, 10.137, 7.221], [6.893, 7.187, 12.581], [4.324, 0.432, 10.215], [6.736, 7.377, 5.343], [3.467, 8.835, 18.224], [4.384, 8.617, 5.306], [4.37, 9.854, 7.852], [7.682, 0.394, 18.689], [-0.02, 3.671, 14.981], [9.392, 3.594, 13.793], [8.979, 3.137, 5.88], [10.054, 6.512, 10.336], [10.008, 3.449, 8.916], [9.981, 3.322, 10.509], [9.624, 2.24, 12.849], [3.768, 3.071, 24.267], [1.93, 6.662, 21.698], [9.011, 1.66, 23.782], [3.77, 1.698, 25.741], [2.021, 4.189, 23.965], [5.172, 0.178, 19.735], [0.269, 3.074, 24.262], [7.228, 2.794, 22.074], [5.352, 1.483, 21.609], [1.918, 5.361, 20.036], [5.516, 1.66, 23.781], [3.766, 6.958, 25.712], [2.073, 2.832, 20.06], [0.173, 5.67, 21.816], [0.355, 0.395, 21.785], [2.023, 9.445, 23.953], [5.461, 6.839, 21.708], [3.731, 0.302, 21.89], [7.268, 4.519, 25.786], [3.766, 5.584, 21.72], [3.765, 4.516, 25.787], [0.271, 8.328, 24.233], [5.516, 5.667, 25.351], [9.017, 4.186, 23.97], [-0.023, 9.964, 18.427], [3.774, 9.754, 25.771], [9.021, 0.404, 25.359], [0.449, 9.398, 20.286], [5.516, 4.186, 23.975], [0.27, 4.519, 25.78], [7.271, 8.325, 24.237], [3.697, 4.151, 20.327], [0.268, 6.958, 25.705], [5.514, 6.914, 23.759], [3.727, 2.891, 22.101], [9.119, 7.044, 21.19], [5.526, 9.443, 23.956], [2.021, 6.918, 23.755], [0.268, 8.126, 22.059], [2.119, 8.066, 20.26], [7.266, 1.7, 25.742], [0.272, 9.756, 25.771], [0.27, 1.7, 25.732], [8.93, 1.105, 21.758], [3.772, 8.326, 24.235], [7.266, 6.959, 25.714], [7.334, 3.696, 20.265], [3.793, 8.101, 22.124], [8.77, 5.12, 20.366], [8.951, 9.707, 20.811], [9.012, 6.915, 23.756], [7.275, 9.755, 25.776], [6.126, 5.371, 20.49], [7.438, 3.179, 18.271], [2.085, 0.209, 19.948], [2.02, 5.667, 25.344], [7.893, 7.775, 19.512], [7.266, 3.072, 24.268], [0.439, 2.938, 22.138], [7.025, 9.543, 20.013], [9.018, 5.666, 25.346], [4.407, 3.526, 16.21], [7.289, 7.764, 22.058], [5.523, 0.404, 25.36], [2.024, 1.662, 23.78], [0.175, 4.136, 20.477], [9.021, 9.444, 23.954], [2.024, 0.404, 25.357], [6.972, 0.277, 21.689], [2.033, 1.527, 21.662], [3.705, 9.339, 20.368], [4.162, 5.104, 18.462], [5.358, 2.869, 20.106], [0.718, 1.587, 18.281], [5.88, 8.126, 15.164], [9.134, 4.254, 16.902], [7.368, 9.392, 13.778], [9.14, 1.813, 16.969], [2.421, 1.558, 16.878], [6.415, 1.415, 16.617], [0.181, 9.17, 10.232], [7.077, 4.967, 12.406], [5.375, 8.101, 20.117], [2.259, 3.134, 15.274], [1.131, 5.221, 11.33], [4.578, 10.034, 15.219], [9.101, 8.276, 17.555], [4.355, 0.22, 17.446], [0.547, 7.524, 16.437], [5.2, 4.557, 13.799], [1.661, 7.573, 14.517], [3.933, 7.054, 14.159], [5.775, 2.466, 14.777], [3.592, 1.634, 14.037], [7.488, 2.956, 11.348], [10.343, 7.445, 19.474], [2.597, 5.364, 16.365], [5.223, 6.114, 16.327], [1.905, 6.952, 18.203], [9.171, 2.432, 20.274], [8.171, 6.21, 17.148], [6.251, 6.627, 18.34]]}, "notes_on_the_results": {"known_limit": "Where our DFT code holds a lanthanide's 4f shell in the core, it uses pslibrary's PAW files with an added f projector. That projector was set by agreement with VASP, so a repeat in VASP isn't wholly independent. "}, "run_times": ["melt and quench of 2 cells with the learned potential PET-MAD, 64 runs (174 atoms): 4,081 to 6,000 s each on 4 vCPUs (AMD EPYC).", "r²SCAN relaxation in our DFT code, 128 runs (174 atoms): 169 to 997 s each on 16 vCPUs (AMD EPYC, Intel Xeon).", "HSE06 single point in our DFT code, 4 runs (174 atoms): 548 to 1,548 s each on 16 vCPUs (AMD EPYC, Intel Xeon)."]}